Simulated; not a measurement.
{"material": "amorphous Co₈₁Hf₁₀Zr₉", "nominal_atomic_percent": {"Co": 81.0, "Hf": 10.0, "Zr": 9.0}, "how_its_cells_were_made": "The learned potential PET-OMat-S 1.0 cooled 4 melts of about 100 atoms (starting temperature 1800 to 2100 K) at 14 to 16 K/ps, with its pressure corrected to DFT's, to 45% of their starting temperature, and then to 300 K in a few ps. VASP, in r²SCAN at one k-point, with collinear spin from a ferromagnetic start, then relaxed each glass's atoms and volume at 0 K. So fast a quench leaves more disorder than a real glass has, and the composition may really crystallise or unmix.", "cell": "Number 3 of 4. One cell's values scatter about the glass's.", "atoms_in_the_cell": {"Co": 80, "Hf": 10, "Zr": 9}, "structure": {"method": "A learned potential's quench, relaxed in r²SCAN by VASP.", "cubic_cell_side_angstrom": 10.851, "positions_angstrom": {"Co": [[0.05, 8.22, 3.44], [5.63, 7.37, 4.33], [2.82, 4.29, 3.34], [1.23, 7.82, 5.42], [5.6, 0.87, 6.37], [8.21, 4.37, 6.56], [10.83, 1.13, 7.54], [8.7, 3.16, 0.53], [3.6, 6.54, 9.33], [8.91, 3.15, 8.79], [6.54, 9.43, 7.54], [3.14, 7.54, 0.74], [7.52, 5.7, 4.47], [4.66, 2.42, 3.3], [2.73, 2.12, 4.46], [7.95, 5.28, 9.15], [8.01, 5.95, 0.44], [3.63, 0.2, 5.31], [6.62, 3.88, 10.56], [9.86, 5.95, 8.04], [1.14, 6.55, 9.4], [6.96, 7.66, 9.18], [4.07, 9.94, 7.69], [1.23, 5.89, 6.93], [5.93, 10.6, 0.25], [5.44, 9.42, 5.49], [6.58, 2.07, 1.56], [2.96, 0.31, 2.97], [7.46, 6.48, 7.14], [4.85, 8.65, 9.67], [2.66, 2.48, 10.42], [1.74, 6.58, 2.8], [2.65, 7.6, 7.58], [2.32, 2.49, 1.99], [7.37, 8.41, 0.57], [5.84, 5.26, 6.01], [9.26, 2.58, 2.66], [0.63, 3.03, 4.1], [1.97, 0.44, 0.79], [1.98, 4.47, 8.66], [0.7, 7.19, 0.81], [5.41, 4.73, 3.65], [7.23, 4.27, 2.18], [7.43, 8.22, 5.61], [5.06, 7.5, 7.19], [0.63, 2.77, 9.16], [9.39, 4.19, 4.31], [0.27, 8.01, 7.64], [3.84, 4.91, 7.37], [2.17, 3.88, 5.93], [1.41, 9.2, 1.79], [4.45, 3.34, 5.53], [3.64, 0.25, 9.83], [1.55, 9.94, 4.54], [5.46, 8.43, 1.78], [4.67, 3.71, 1.33], [10.29, 9.99, 8.63], [9.58, 1.75, 5.2], [1.65, 10.07, 7.1], [8.74, 8.5, 7.63], [6.83, 6.65, 2.42], [4.19, 4.13, 9.62], [7.88, 9.98, 9.52], [8.39, 0.6, 3.52], [9.7, 1.19, 9.79], [3.33, 8.78, 5.8], [0.72, 5.34, 4.46], [5.77, 0.4, 8.7], [5.73, 5.65, 8.53], [0.15, 2.12, 0.65], [7.35, 1.63, 9.99], [1.2, 0.58, 9.49], [4.24, 1.29, 1.23], [0.39, 4.03, 2.05], [4.16, 6.18, 2.48], [3.78, 9.79, 0.95], [1.06, 1.16, 5.58], [5.09, 2.11, 10.19], [10.74, 10.08, 0.25], [7.51, 10.57, 5.36]], "Hf": [[9.66, 6.72, 5.56], [10.09, 9.88, 5.7], [8.24, 0.89, 7.46], [2.45, 4.99, 0.61], [0.23, 0.57, 2.92], [1.96, 9.0, 9.72], [3.41, 8.59, 3.31], [9.57, 7.81, 10.09], [8.25, 8.71, 3.26], [10.4, 4.76, 10.37]], "Zr": [[3.37, 6.16, 5.16], [10.65, 3.65, 6.75], [9.62, 6.04, 2.4], [5.76, 10.81, 3.15], [8.44, 0.2, 1.04], [7.05, 2.68, 4.67], [6.18, 3.19, 7.87], [5.46, 6.18, 0.26], [3.02, 1.88, 7.65]]}}, "density": {"method": "The volume that VASP's r²SCAN gave after the learned potential's quench.", "known_error": "Against 31 measured amorphous metals it was 3% high on average, and its root-mean-square error in a change was 9%.", "g_per_cm3": 9.51}}